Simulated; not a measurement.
{"formula": "TiAl", "space_group": "P4/mmm", "property": "relaxed structure and ground state", "method": {"name": "optB86b-vdW", "program": "VASP 6.6.1", "in_general": "The crystal is relaxed with density functional theory in VASP, a plane-wave PAW code, using optB86b-vdW, a nonlocal van der Waals functional, with spin. DFT starts from a learned potential's guess (PET-MAD or PET-OMat) where that lies near the starting structure, and from the starting structure too where the guess goes far. A few collinear magnetic orders are tried wherever a moment survives, and the relaxation keeps the starting symmetry unless such an order lowers it. All this is at 0 K, for perfectly ordered crystals, without zero-point energy, spin–orbit coupling or a Hubbard U. VASP gives the energies, forces and stresses, and our own optimiser moves the atoms and the cell, with the stress corrected for the finite cutoff."}, "values": {"volume_Å3_per_atom": 15.99, "density_g_per_cm3": 3.89, "formation_energy_eV_per_atom": -0.408, "band_gap_eV": 0.0, "magnetic_order": "none"}, "structure": {"cell": {"a": 2.806, "c": 4.061}, "sites": [["Ti", "1a", 0, 0, 0], ["Al", "1d", 0.5, 0.5, 0.5]], "relaxed_in": "optB86b-vdW", "starting_structure": "a calculated one from the Materials Project", "before_relaxation": {"space_group": "P4/mmm", "cell": {"a": 2.811, "c": 4.066}, "sites": [["Ti", "1a", 0, 0, 0], ["Al", "1d", 0.5, 0.5, 0.5]]}}, "notes_on_the_results": {"notes": ["Relaxed TiAl: space group P4/mmm, 2 atoms in the primitive cell, 15.99 Å³ per atom, 3.89 g/cm³", "Neighbours: Ti has 4 Ti at 2.81 Å and 8 Al at 2.84 Å [cuboctahedron]. Al has 4 Al at 2.81 Å and 8 Ti at 2.84 Å [cuboctahedron].", "Formation energy: −0.408 eV per atom, from ω-Ti (space group P6/mmm; optB86b-vdW puts this form 11 meV per atom lower than hcp Ti) and fcc Al (space group Fm-3m).", "Magnetism: no moments. No lower state came from starting with parallel or opposed spins.", "Band gap (optB86b-vdW): none, so it is a metal. The density of states at the Fermi level, averaged over about 0.1 eV, is 0.88 per eV per atom."]}, "run_times": {"this_calculation": ["VASP, optB86b-vdW single point, 9 runs (light settings): from 9 s (2 atoms, 1,200 k-points) to 46 s (4 atoms, 600 k-points, spin-polarised) on 16 vCPUs, summing to 3.6 min.", "The learned potential PET-OMat, finite-difference Hessian to precondition DFT's relaxation, 2 runs (2 atoms): 10 to 11 s each on 4 vCPUs (AMD EPYC).", "VASP, optB86b-vdW relaxation, 2 runs (2 atoms, 3 steps): 31 s (1,372 k-points) and 69 s (3,388 k-points) on 16 vCPUs (AMD EPYC).", "VASP, optB86b-vdW single point with band energies (2 atoms, 1,372 k-points, bands at 298 k-points): 29 s on 16 vCPUs (AMD EPYC).", "Together these used 93 vCPU-minutes."]}}